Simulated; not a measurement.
{"formula": "Nb3Fe8Ga", "space_group": "P3m1", "property": "magnetic ground state among collinear orders", "method": {"name": "r²SCAN", "program": "dft", "known_error": "On metals of V to Ni other than oxides and halides in our tests, it told rightly whether a magnet has a net moment or is an antiferromagnet in 82 of 96, made strong magnets' net moments 14% too large on average, and gave moments to 13 of 22 that have no magnetic order. Its competing phases and elements may have used any of our builds. Put on one zero, their energies agreed within 0.13 meV per atom in nine of ten, but about one magnetic run in fifty ended in another state."}, "notes": ["The moments are spins alone, and a site's is that within a sphere whose radius is about 0.4 of its atom's shortest bond.", "A label such as Nb1 counts that element's sites, in the structure's order.", "The polarisation is averaged over about 0.1 eV.", "Moments that are too large can reverse the polarisation's sign, as they do in iron.", "r²SCAN puts the magnetic metals Cr, Fe and Co too low in energy beside many of their compounds, so one that has been made can seem unstable, most of all where that element is among its competing phases.", "In our tests r²SCAN made most magnetic metals' net moments too large, a few by over half. A weak moment can be several times too large, and even a large one may not be real."], "caution": "Some of these results are doubtful; see the notes after them.", "structure": {"cell": {"a": 4.852, "c": 7.876}, "sites": [["Nb", "1a", 0, 0, 0], ["Nb", "1a", 0, 0, 0.385], ["Nb", "1b", "1/3", "2/3", 0.5092], ["Fe", "1c", "2/3", "1/3", 0.4429], ["Fe", "1c", "2/3", "1/3", 0.9426], ["Fe", "3d", 0.4972, 0.5028, 0.1933], ["Fe", "3d", 0.8347, 0.1653, 0.694], ["Ga", "1b", "1/3", "2/3", 0.8847]], "relaxed_in": "r²SCAN", "starting_structure": "a calculated one, made by putting other elements into a structure from the Materials Project or the Crystallography Open Database and relaxing it with the learned potential PET-OMat"}, "values": {"magnetic_order": "ferrimagnetic", "kind_of_order_is_decided_in_this_method": false, "net_moment_μB_per_formula_unit": 16.24, "magnetisation_T": 1.18, "site_moments_μB": {"Nb1": -0.79, "Nb2": -0.35, "Nb3": -0.56, "Fe1": 2.52, "Fe2": 2.47, "Fe3": 2.44, "Fe4": 2.43, "Ga": -0.07}, "spin_polarisation_at_fermi_level_percent": 23, "list_of_orders": [{"order": "parallel spins on Fe1, Fe2, Fe3 and Fe4 with Nb1 and Nb3 opposed", "energy_meV_per_magnetic_atom": 0}, {"order": "spins opposed in none of the Fe2–Fe4 pairs at 2.41 Å, all of the Fe1–Fe3 pairs at 2.43 Å, none of the Fe1–Fe4 pairs at 2.43 Å and none of the Fe2–Fe3 pairs at 2.43 Å", "energy_meV_per_magnetic_atom": 4.9}, {"order": "spins opposed in all of the Fe2–Fe4 pairs at 2.41 Å, all of the Fe1–Fe3 pairs at 2.43 Å, none of the Fe1–Fe4 pairs at 2.43 Å and none of the Fe2–Fe3 pairs at 2.43 Å", "energy_meV_per_magnetic_atom": 24}]}, "ground_state": {"method": "r²SCAN", "program": "dft", "energy_above_hull_meV_per_atom": 77}, "notes_on_the_results": {"notes": ["By their coarse meshes of k-points, the list's energies can be several meV off.", "Another structure of this formula, one from Alexandria in space group R3m, lies 15 meV per atom below the crystal.", "The magnetic order is undecided, since the lowest states are too close to rank with confidence. One of them has opposed spins and no net moment, and the values are for another.", "This is the lowest state found from 21 collinear starts. The list's distances and energies, per Fe, are from rougher runs with fewer k-points, on the structure relaxed from parallel spins. With the two compared states relaxed and with the full k-points, the best other state whose large spins aren't parallel lies 1.3 meV per Fe higher. The list leaves out further states, from +29 up."]}}